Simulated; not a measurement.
{"formula": "Ni4GeSi", "space_group": "Pnma", "property": "electric field gradients and quadrupole couplings", "method": {"name": "r²SCAN", "program": "our DFT code", "known_error": "In our tests on 74 crystals, 83 quadrupole couplings of various elements lay typically 10% from the measured ones, and within 25% four times in five, though small ones can be far off."}, "notes": ["The gradients are for atoms at rest. Vzz is the tensor's principal value of largest size. A coupling is the size of eQVzz/h, for the isotope's tabulated quadrupole moment Q (Stone, IAEA, INDC(NDS)-0833, 2021). A site's number counts its element's sites in the structure's order.", "The gradient at Ni1, Ni2, Ni3 and Ni4 is less sure than the known error says. In our repeats of gradients over 0.3 × 10²¹ V/m² that passed our other checks, our DFT code's and VASP's sizes differed by over a quarter at 17 of 48 sites of Ni and 12 of 44 of Ir, against 4% of all others."], "caution": "Some of these results are doubtful; see the notes after them.", "structure": {"cell": {"a": 6.077, "b": 3.227, "c": 14.033}, "sites": [["Ni", "4c", 0.0062, 0.25, 0.0662], ["Ni", "4c", 0.0605, 0.25, 0.7921], ["Ni", "4c", 0.1352, 0.25, 0.5516], ["Ni", "4c", 0.119, 0.25, 0.3445], ["Ge", "4c", 0.2501, 0.25, 0.1887], ["Si", "4c", 0.2529, 0.25, 0.9413]], "relaxed_in": "r²SCAN", "starting_structure": "a calculated one from the Alexandria database"}, "values": {"sites": {"Ni1": {"Vzz_1e21_V_per_m2": 2.3, "asymmetry": 0.66, "isotope": "61Ni", "quadrupole_coupling_size_MHz": 9.02, "highest_NQR_line_MHz": 4.83}, "Ni2": {"Vzz_1e21_V_per_m2": 1.34, "asymmetry": 0.69, "isotope": "61Ni", "quadrupole_coupling_size_MHz": 5.27, "highest_NQR_line_MHz": 2.83}, "Ni3": {"Vzz_1e21_V_per_m2": -1.82, "asymmetry": 0.47, "isotope": "61Ni", "quadrupole_coupling_size_MHz": 7.14, "highest_NQR_line_MHz": 3.7}, "Ni4": {"Vzz_1e21_V_per_m2": 1.61, "asymmetry": 0.49, "isotope": "61Ni", "quadrupole_coupling_size_MHz": 6.29, "highest_NQR_line_MHz": 3.27}, "Ge": {"Vzz_1e21_V_per_m2": 9.03, "asymmetry": 0.38, "Vzz_axis": "along b", "isotope": "73Ge", "quadrupole_coupling_size_MHz": 42.8, "highest_NQR_line_MHz": 7.05}, "Si": {"Vzz_1e21_V_per_m2": 0.94, "asymmetry": 0.93}}}, "ground_state": {"method": "r²SCAN", "program": "our DFT code", "energy_above_hull_meV_per_atom": 9, "magnetic_order": "none"}, "notes_on_the_results": {"notes": ["By Löwdin's projections, Ge's p orbital along the axis of Vzz holds 0.98 electrons, and the two across it 1.10 each on average. These counts move charge from anions to cations, so they compare only between sites with like neighbours, and to about 0.03 electron. In our tests an imbalance of under 0.2 electron followed the gradient poorly.", "At Ni1, Ni2, Ni3, Ni4 and Si, a coarser mesh of k-points may change the gradient by up to a quarter, or by 0.04 × 10²¹ V/m² where it is small.", "Where the asymmetry is near 1, Vzz's sign and axis say little."]}, "run_times": {"this_property": ["Our DFT code, r²SCAN single point with electric field gradients, 2 runs (24 atoms): 35 s (312 k-points) and 90 s (720 k-points) on 16 vCPUs (Intel Xeon).", "Our DFT code, r²SCAN single point (24 atoms, 312 k-points): 66 s on 16 vCPUs (Intel Xeon).", "Together these used 51 vCPU-minutes."]}}